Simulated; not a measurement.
{"material": "ZrO2 with Y on 6.25% of the cation sites and compensating vacancies on 1.56% of the O sites, as a (001) film at +1% biaxial strain", "wanted": "its permittivity, stiffness and piezoelectric constants", "series": ["Fluorite oxides with 2 Y on cation sites and 1 anion vacancy, in a cell of 32 formula units, as a (001) film at +1% strain: the host changes", "ZrO2 with 2 X on cation sites and 1 anion vacancy, in a cell of 32 formula units, as a (001) film at +1% strain: the element X changes", "ZrO2 with 2 Y on cation sites and 1 anion vacancy, in a cell of 32 formula units, as a (001) film: the strain changes"], "method": "Plane-wave PAW DFT in our DFT code, at 0 K, in a neutral periodic cell of 32 formula units, Zr30Y2O63, with a smooth cutoff centred at 570 eV (510 in HSE06). Structures were searched with the learned potential PET-MAD, and relaxed on the forces of r²SCAN+rVV10. The cations are in one fixed quasi-random arrangement. Vacancies and guest anions are on the lowest sites that a search of each stress-free phase found. The search for the tetragonal phase leans against forms in which Hf and Zr lose their eighth bond, so such a form can lie lower. The film is a bulk cell with no surfaces, whose plane is held at this strain from the same composition's stress-free polar phase (positive is tensile). It can stretch and shear out of that plane. The other phases are clamped to that plane, each in the lowest of the orientations that fit it best. One that wasn't found may last in an orientation that fits less well. Values in r²SCAN, PBEsol and LDA are each relaxed again in that functional, on its own lattice. Gaps are between the last filled and the first empty level on four k-points that include Γ, after a search for lower electronic states, and HSE06's are on the r²SCAN+rVV10 structures. Optical permittivities and Born charges are by perturbation theory, on k-points that our DFT code refines. The ions' harmonic response, the stiffness and the Berry phases are by finite differences on the k-point (¼, ¼, ¼).", "definitions": "Permittivities are relative and at fixed strain, stiffnesses are at fixed field, and piezoelectric constants are the proper ones. All are those of one domain, with no part from moving walls, hopping defects or a change of phase. Axes 1, 2 and 3 are x, y and z, which lie along or near each cell's a, b and c. In the polar phase a is the long axis, and c points along the polarisation as counted from the fluorite structure. The tetragonal phase has a cell like the fluorite's, and its fourfold axis is that of its largest shift, which is usually a. d33f is along the normal of the film, with the plane across it clamped. A mean is a third of the trace. Stiffnesses are the slopes of the stress in the strained state, and C13 is that of σ3. The effective polar frequency is that at which one vibration with all the Born charges' strength would give the ions' part of the permittivity. The shifts are means along axis 3, for a field or a strain along it, and linearity is tested only there. Coordinations are Hoppe's effective ones.", "known_errors": ["Mean errors of r²SCAN+rVV10 against measurements at room temperature, with marks that were set beforehand: monoclinic and polar fluorites' static permittivity, 17% on 4 values (mark 25%); bulk yttria-stabilised zirconia's static permittivity, 21% on 4 values (mark 20%) and 44% on 1 change with doping, which misses; doped tetragonal and cubic films' static permittivity, 41% on 6 values (mark 25%), which misses; yttria-stabilised zirconia's optical permittivity, 9% on 1 value (mark 10%).", "For HfO2 and its alloys alone, the sizes were off by these amounts: static permittivity −31 to +145% (8 values).", "For ZrO2 and its alloys alone, the sizes were off by these amounts: static permittivity −11 to +27% (6 values); optical permittivity +9% (1 value).", "Laboratories differ by up to about half on these permittivities. Stiffnesses, piezoelectric constants, strained films and uncompensated vacancies weren't checked against measurements.", "Against denser k-meshes, in one or two doped cells, the semilocal permittivities, stiffnesses and e33 moved by 0.2% at most, and the shears' e by under 2%, but the one k-point splits tetragonal HfO2's two equal principal values by up to 6%.", "In 16 polar cells VASP, along our DFT code's patterns of shifts, differed on average by 2.9% in the ions' part of ε33, 3.7% in e33 and 0.6% in C33.", "In 3 doped hafnias, the standard deviation between two or three quasi-random arrangements was 0 to 2% in the monoclinic phase's mean static permittivity, 1 to 5% in the polar one's, 18 to 39% in the tetragonal one's and 7 to 43% in e33.", "In 5 doped zirconias, the standard deviation between two or three quasi-random arrangements was 0 to 1% in the monoclinic phase's mean static permittivity, 1 to 10% in the polar one's, 2 to 7% in the tetragonal one's and 3 to 32% in e33."], "doubts": ["Some of these results are doubtful; see the notes after them."], "phases": {"polar orthorhombic (Pca2₁)": {"mean_static_permittivity": {"r²SCAN+rVV10": 26.3, "r²SCAN": 27.2, "PBEsol": 27.6, "LDA": 25.7}, "static_permittivity_normal_to_the_film": {"r²SCAN+rVV10": 28.8, "r²SCAN": 29.8, "PBEsol": 29.5, "LDA": 27.6}, "static_permittivity_11_22_33": {"r²SCAN+rVV10": [21.8, 28.1, 28.8], "r²SCAN": [22.2, 29.5, 29.8], "PBEsol": [23.1, 30.1, 29.5], "LDA": [21.8, 27.7, 27.6]}, "mean_optical_permittivity": {"r²SCAN+rVV10": 4.96, "r²SCAN": 4.94, "PBEsol": 5.41, "LDA": 5.4}, "e33_C_per_m2": {"r²SCAN+rVV10": -1.79, "r²SCAN": -1.62, "PBEsol": -1.67, "LDA": -1.87}, "e31_C_per_m2": {"r²SCAN+rVV10": -1.86, "r²SCAN": -2.21, "PBEsol": -1.73, "LDA": -1.2}, "e32_C_per_m2": {"r²SCAN+rVV10": -1.85, "r²SCAN": -1.86, "PBEsol": -1.72, "LDA": -1.62}, "e15_C_per_m2": {"r²SCAN+rVV10": -0.31, "r²SCAN": -0.38, "PBEsol": -0.32, "LDA": -0.21}, "e24_C_per_m2": {"r²SCAN+rVV10": 0.63, "r²SCAN": 0.62, "PBEsol": 0.68, "LDA": 0.69}, "d33f_pm_per_V": {"r²SCAN+rVV10": -5.09, "r²SCAN": -4.55, "PBEsol": -4.9, "LDA": -5.32}, "C11_C22_C33_GPa": {"r²SCAN+rVV10": [311, 363, 352], "r²SCAN": [283, 361, 356], "PBEsol": [304, 352, 342], "LDA": [347, 372, 352]}, "C23_C13_C12_GPa": {"r²SCAN+rVV10": [116, 95, 114], "r²SCAN": [115, 85, 101], "PBEsol": [115, 97, 114], "LDA": [124, 116, 137]}, "C44_C55_C66_GPa": {"r²SCAN+rVV10": [79, 70, 101], "r²SCAN": [77, 63, 96], "PBEsol": [74, 66, 97], "LDA": [79, 76, 107]}, "gap_eV": {"r²SCAN+rVV10": 3.72, "r²SCAN": 3.8, "PBEsol": 3.34, "LDA": 3.3, "HSE06": 4.82}, "lattice_constants_A": {"r²SCAN+rVV10": [5.333, 5.127, 5.08], "r²SCAN": [5.349, 5.138, 5.096], "PBEsol": [5.318, 5.116, 5.067], "LDA": [5.273, 5.082, 5.025]}, "what_explains_them_in_r²SCAN+rVV10": {"angles_deg": [89.7, 90.0, 90.0], "volume_per_cation_site_A3": 34.73, "density_g_per_cm3": 5.861, "by_element": {"Y": {"coordination": 6.4, "bond_A": 2.269, "bader_charge_e": 2.24, "mean_born_charge_e": 3.98, "shift_against_O_pm_per_MV_per_cm": 1.24, "shift_against_O_pm_per_percent_of_strain": -1.93}, "Zr": {"coordination": 6.6, "bond_A": 2.15, "bader_charge_e": 2.69, "mean_born_charge_e": 5.34, "shift_against_O_pm_per_MV_per_cm": 1.02, "shift_against_O_pm_per_percent_of_strain": -1.25}, "O": {"coordination": 3.4, "bond_A": 2.154, "bader_charge_e": -1.35, "mean_born_charge_e": -2.67}}, "mean_stress_in_the_plane_GPa": 4.1, "anions'_mean_polar_shift_A": 0.26, "vacancies'_and_guest_anions'_sites": [{"what": "anion vacancy", "bonded_sites": ["Y", "Zr", "Zr"], "nearest_dopant_A": 2.1}], "effective_polar_frequency_per_cm": 289, "ions'_part_of_the_permittivity_33": {"linear": 23.9, "between fields of ±1 MV/cm": 23.9}, "with_the_ions_clamped": {"e33_C_per_m2": 0.59, "C33_GPa": 407}, "ions'_part_of_e33_C_per_m2": {"linear": -2.38, "between strains of ±0.5%": -2.38}}}, "tetragonal (P4₂/nmc)": {"orientation": "It has its fourfold axis in the film's plane.", "mean_static_permittivity": {"r²SCAN+rVV10": 57.6, "r²SCAN": 42.5, "PBEsol": 64.1, "LDA": 47.6}, "static_permittivity_normal_to_the_film": {"r²SCAN+rVV10": 73.3, "r²SCAN": 44.0, "PBEsol": 80.5, "LDA": 58.9}, "static_permittivity's_principal_values": {"r²SCAN+rVV10": [19.8, 65.5, 87.6], "r²SCAN": [18.8, 35.1, 73.4], "PBEsol": [21.1, 69.8, 101.5], "LDA": [21.4, 55.0, 66.5]}, "mean_optical_permittivity": {"r²SCAN+rVV10": 4.97, "r²SCAN": 4.85, "PBEsol": 5.42, "LDA": 5.43}, "gap_eV": {"r²SCAN+rVV10": 4.43, "r²SCAN": 4.48, "PBEsol": 3.98, "LDA": 3.98, "HSE06": 5.51}, "lattice_constants_A": {"r²SCAN+rVV10": [5.333, 5.127, 5.072], "r²SCAN": [5.349, 5.138, 5.132], "PBEsol": [5.318, 5.116, 5.058], "LDA": [5.273, 5.082, 5.012]}, "share_of_Hf_and_Zr_with_eight_bonds_of_those_that_vacancies_allow": {"r²SCAN+rVV10": 0.95, "r²SCAN": 0.23, "PBEsol": 0.91, "LDA": 0.99}, "what_explains_them_in_r²SCAN+rVV10": {"angles_deg": [90.5, 89.7, 90.0], "volume_per_cation_site_A3": 34.67, "density_g_per_cm3": 5.871, "by_element": {"Y": {"coordination": 7.5, "bond_A": 2.326, "bader_charge_e": 2.27, "mean_born_charge_e": 3.99, "shift_against_O_pm_per_MV_per_cm": 2.23}, "Zr": {"coordination": 6.2, "bond_A": 2.146, "bader_charge_e": 2.69, "mean_born_charge_e": 5.37, "shift_against_O_pm_per_MV_per_cm": 3.08}, "O": {"coordination": 3.2, "bond_A": 2.154, "bader_charge_e": -1.35, "mean_born_charge_e": -2.68}}, "mean_stress_in_the_plane_GPa": 5.6, "anions'_mean_tetragonal_shift_along_a_b_c_A": [0.28, 0.01, 0.03], "vacancies'_and_guest_anions'_sites": [{"what": "anion vacancy", "bonded_sites": ["Zr", "Zr", "Zr", "Zr"], "nearest_dopant_A": 4.1}], "effective_polar_frequency_per_cm": 184, "ions'_part_of_the_permittivity_33": {"linear": 68.2, "between fields of ±1 MV/cm": 69.3}}}, "monoclinic (P2₁/c)": {"orientation": "It has its long axis (when stress-free) along the film's normal and its twofold axis in the film's plane.", "mean_static_permittivity": {"r²SCAN+rVV10": 20.0, "r²SCAN": 20.5, "PBEsol": 20.8, "LDA": 19.5}, "static_permittivity_normal_to_the_film": {"r²SCAN+rVV10": 16.8, "r²SCAN": 17.3, "PBEsol": 17.5, "LDA": 16.4}, "static_permittivity's_principal_values": {"r²SCAN+rVV10": [16.5, 21.4, 22.0], "r²SCAN": [17.1, 21.9, 22.5], "PBEsol": [17.3, 22.3, 23.0], "LDA": [16.2, 20.7, 21.7]}, "mean_optical_permittivity": {"r²SCAN+rVV10": 4.81, "r²SCAN": 4.78, "PBEsol": 5.22, "LDA": 5.21}, "gap_eV": {"r²SCAN+rVV10": 4.06, "r²SCAN": 4.13, "PBEsol": 3.64, "LDA": 3.59, "HSE06": 5.17}, "lattice_constants_A": {"r²SCAN+rVV10": [5.333, 5.127, 5.27], "r²SCAN": [5.349, 5.138, 5.302], "PBEsol": [5.318, 5.116, 5.273], "LDA": [5.273, 5.082, 5.224]}, "what_explains_them_in_r²SCAN+rVV10": {"angles_deg": [98.8, 90.1, 90.0], "volume_per_cation_site_A3": 35.6, "density_g_per_cm3": 5.717, "by_element": {"Y": {"coordination": 6.8, "bond_A": 2.277, "bader_charge_e": 2.24, "mean_born_charge_e": 3.93, "shift_against_O_pm_per_MV_per_cm": 0.48}, "Zr": {"coordination": 6.6, "bond_A": 2.145, "bader_charge_e": 2.68, "mean_born_charge_e": 5.25, "shift_against_O_pm_per_MV_per_cm": 0.49}, "O": {"coordination": 3.4, "bond_A": 2.151, "bader_charge_e": -1.35, "mean_born_charge_e": -2.63}}, "mean_stress_in_the_plane_GPa": 2.7, "vacancies'_and_guest_anions'_sites": [{"what": "anion vacancy", "bonded_sites": ["Zr", "Zr", "Zr"], "nearest_dopant_A": 3.6}], "effective_polar_frequency_per_cm": 337, "ions'_part_of_the_permittivity_33": {"linear": 12.2, "between fields of ±1 MV/cm": 12.2}}}}, "changes": {"from": "ZrO2 with Y on 6.25% of the cation sites and compensating vacancies on 1.56% of the O sites, as a (001) film at 0% biaxial strain", "the polar phase's static permittivity normal to the film": {"r²SCAN+rVV10": 0.6, "r²SCAN": 0.9, "PBEsol": 0.6, "LDA": 0.0, "methods_agree_on_the_sign": "too close to tell"}, "the polar phase's e33, in C/m²": {"r²SCAN+rVV10": -0.28, "r²SCAN": -0.32, "PBEsol": -0.28, "LDA": -0.24, "methods_agree_on_the_sign": "yes"}, "the polar phase's d33 with its plane clamped, in pm/V": {"r²SCAN+rVV10": -0.99, "r²SCAN": -1.05, "PBEsol": -1.01, "LDA": -0.92, "methods_agree_on_the_sign": "yes"}, "the tetragonal phase's static permittivity normal to the film, with its fourfold axis in the film's plane": {"r²SCAN+rVV10": 13.9, "r²SCAN": -26.3, "PBEsol": 16.2, "LDA": 8.7, "methods_agree_on_the_sign": "no"}, "the monoclinic phase's static permittivity normal to the film, with its long axis (when stress-free) along the film's normal and its twofold axis in the film's plane": {"r²SCAN+rVV10": 0.4, "r²SCAN": 0.4, "PBEsol": 0.4, "LDA": 0.3, "methods_agree_on_the_sign": "yes"}}, "r²SCAN+rVV10_structure_of_the_polar_phase": {"cell_A": [[10.667, 0.0, 0.0], [0.0, 10.254, 0.0], [0.004, 0.05, 10.161]], "fractional_positions": {"Y": "0.9885 0.9955 0.9970; 0.7660 0.4850 0.7414", "Zr": "0.9856 0.9914 0.5016; 0.0168 0.7549 0.7498; 0.0177 0.7573 0.2495; 0.9850 0.4919 0.9994; 0.9857 0.4923 0.4968; 0.0148 0.2576 0.7508; 0.0160 0.2597 0.2499; 0.7651 0.9890 0.7469; 0.7672 0.9955 0.2546; 0.7413 0.7687 0.0187; 0.7365 0.7589 0.4986; 0.7650 0.4922 0.2496; 0.7352 0.2572 0.0011; 0.7349 0.2545 0.4971; 0.4850 0.9927 0.9975; 0.4841 0.9949 0.4968; 0.4978 0.7630 0.7416; 0.5134 0.7577 0.2490; 0.4865 0.4907 0.0039; 0.4881 0.4885 0.5041; 0.5149 0.2552 0.7513; 0.5147 0.2582 0.2498; 0.2594 0.9934 0.7501; 0.2649 0.9926 0.2479; 0.2355 0.7561 0.9996; 0.2336 0.7575 0.4984; 0.2664 0.4888 0.7506; 0.2668 0.4920 0.2525; 0.2333 0.2607 0.0042; 0.2342 0.2566 0.4999", "O": "0.8553 0.8505 0.8733; 0.8865 0.8545 0.6255; 0.8650 0.8589 0.3778; 0.8805 0.8534 0.1327; 0.9293 0.5963 0.8255; 0.8258 0.5953 0.5590; 0.9349 0.5899 0.3150; 0.8136 0.5907 0.0649; 0.8705 0.3464 0.8774; 0.8882 0.3540 0.6204; 0.8622 0.3585 0.3738; 0.8866 0.3624 0.1265; 0.9283 0.0890 0.8041; 0.8131 0.0853 0.5654; 0.9330 0.0936 0.3238; 0.8135 0.0971 0.0806; 0.6121 0.8595 0.8758; 0.6315 0.8882 0.6252; 0.6117 0.8895 0.3756; 0.6351 0.8993 0.1274; 0.5852 0.6429 0.5997; 0.6831 0.6598 0.3222; 0.5738 0.6563 0.0730; 0.6119 0.3892 0.8761; 0.6313 0.3787 0.6192; 0.6141 0.3935 0.3729; 0.6364 0.3906 0.1254; 0.6774 0.1473 0.8286; 0.5671 0.1520 0.5745; 0.6789 0.1576 0.3236; 0.5631 0.1589 0.0719; 0.3596 0.8588 0.8714; 0.3816 0.8603 0.6192; 0.3619 0.8575 0.3710; 0.3901 0.8581 0.1208; 0.4445 0.5937 0.8290; 0.3284 0.5988 0.5802; 0.4348 0.5946 0.3299; 0.3224 0.5940 0.0777; 0.3645 0.3580 0.8758; 0.3867 0.3574 0.6261; 0.3655 0.3590 0.3775; 0.3850 0.3576 0.1272; 0.4319 0.0870 0.8193; 0.3166 0.0930 0.5728; 0.4320 0.0926 0.3218; 0.3186 0.0904 0.0697; 0.1174 0.8834 0.8687; 0.1358 0.8918 0.6214; 0.1129 0.8917 0.3742; 0.1425 0.8860 0.1272; 0.1861 0.6518 0.8236; 0.0728 0.6547 0.5735; 0.1827 0.6556 0.3252; 0.0670 0.6592 0.0706; 0.1157 0.3923 0.8756; 0.1387 0.3920 0.6256; 0.1151 0.3913 0.3750; 0.1380 0.4003 0.1262; 0.1786 0.1547 0.8282; 0.0681 0.1578 0.5714; 0.1842 0.1578 0.3229; 0.0725 0.1703 0.0785"}}, "notes_on_the_results": {"doubts": ["In r²SCAN the tetragonal cell has distorted with the cell's own period, and only 23% of the Hf and Zr that could have eight bonds keep them. That can halve its permittivity. The other methods are in a less distorted form."]}, "run_times": ["one phase's search with PET-MAD, and its r²SCAN+rVV10 relaxations in our DFT code, 3 runs (95 atoms): 616 to 722 s each on 4 vCPUs (AMD EPYC).", "one phase's search with PET-MAD, and its r²SCAN+rVV10 relaxations in our DFT code, 3 runs (95 atoms): 904 to 1,061 s each on 8 vCPUs (AMD EPYC).", "one phase's r²SCAN+rVV10 relaxations in our DFT code as a clamped film, with starts and steps from PET-MAD, 3 runs (95 atoms): 211 to 602 s each on 8 vCPUs (AMD EPYC).", "r²SCAN+rVV10 relaxations and responses to fields and strains, for 3 phases, in our DFT code (95 atoms): 2,774 s on 16 vCPUs (AMD EPYC).", "the phases relaxed again in r²SCAN, in our DFT code, with steps from PET-MAD (95 atoms): 333 s on 8 vCPUs (AMD EPYC).", "r²SCAN relaxations and responses to fields and strains, for 3 phases, in our DFT code (95 atoms): 1,770 s on 16 vCPUs (AMD EPYC).", "the phases relaxed again in PBEsol, in our DFT code, with steps from PET-MAD (95 atoms): 149 s on 8 vCPUs (AMD EPYC).", "PBEsol relaxations and responses to fields and strains, for 3 phases, in our DFT code (95 atoms): 1,181 s on 16 vCPUs (Intel Xeon).", "the phases relaxed again in LDA, in our DFT code, with steps from PET-MAD (95 atoms): 211 s on 8 vCPUs (AMD EPYC).", "LDA relaxations and responses to fields and strains, for 3 phases, in our DFT code (95 atoms): 919 s on 16 vCPUs (AMD EPYC).", "HSE06 single points in our DFT code, with a search for lower electronic states (95 atoms): 22 s on one H200."]}